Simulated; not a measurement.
{"formula": "AgZn2WO6", "space_group": "P1", "property": "refractive index and optical absorption", "method": {"name": "r²SCAN by independent particles, moved to HSE06's gap, without excitons, local fields, phonons or spin–orbit coupling", "program": "dft", "known_error": "We have no test on magnets, and in our tests on 54 other crystals with direct gaps over 1.2 eV, it missed the refractive index measured below the gap by 3% on average."}, "notes": ["The onsets share the error of HSE06's gap. We have no test on such magnets, and in our tests on 44 magnetic insulators of 3d metals HSE06 missed the measured gap by 0.7 eV on average.", "The remaining notes are on the crystal's structure and ground state.", "r²SCAN can choose the wrong magnetic order, or give one to a crystal that really has none."], "caution": "Some of these results are doubtful; see the notes after them.", "structure": {"cell": {"a": 5.056, "b": 5.479, "c": 5.577, "alpha": 115.8, "beta": 115.7, "gamma": 89.36}, "sites": [["Ag", "1a", 0, 0, 0], ["Zn", "1a", 0.1709, 0.6865, 0.4522], ["Zn", "1a", 0.783, 0.1769, 0.4634], ["W", "1a", 0.4874, 0.4973, 0.9928], ["O", "1a", 0.1687, 0.2158, 0.8346], ["O", "1a", 0.2528, 0.7138, 0.8367], ["O", "1a", 0.4952, 0.6955, 0.369], ["O", "1a", 0.5648, 0.3355, 0.6704], ["O", "1a", 0.8174, 0.3347, 0.2106], ["O", "1a", 0.8599, 0.8263, 0.2116]], "relaxed_in": "r²SCAN", "starting_structure": "a calculated one from the Materials Project"}, "values": {"refractive_index_at_long_wavelengths": 2.36, "electronic_permittivity": 5.62, "refractive_index_at_589_nm": 3.11, "refractive_index_at_589_nm_by_polarisation": {"at 51° from c": 2.29, "at 47° from a": 2.98, "at 40° from b": 4.05}, "birefringence_at_long_wavelengths": 0.458, "birefringence_at_589_nm": 1.763, "abbe_number": null, "onset_of_direct_absorption_at_1_per_μm_eV": 2.07, "onset_above_band_gap_eV": 0.19, "onset_of_direct_absorption_at_10_per_μm_eV": 2.07, "direct_absorption_at_589_nm_per_μm": 27, "efficiency_of_an_ideal_solar_cell_0.5_μm_thick_by_direct_absorption_percent": 8.5}, "ground_state": {"method": "r²SCAN", "program": "dft", "energy_above_hull_meV_per_atom": 92, "magnetic_order": "antiferromagnetic"}, "notes_on_the_results": {"notes": ["Every transition is moved up by 1.23 eV, which makes the least direct gap 2.07 eV, as in HSE06. The band gap in HSE06 is 1.87 eV, and without phonons nothing is absorbed between the two.", "The transition across r²SCAN's least direct gap is weak: its Kane energy 2|p|²/m is 0.02 eV, as a mean over polarisations. No transition at that point up to 3.0 eV higher has a mean Kane energy of 1 eV. But absorption is strong just above that gap, so the transition across the least direct gap doesn't describe the edge.", "Up to 9 eV, the mean ε₂, smoothed by 0.1 eV, has peaks of 2.4 at 2.1 eV, 5.7 at 3.2 eV and 7.3 at 5.9 eV.", "Light of 589 nm lies above the direct gap, so the index there is the real part of a complex one, which we haven't tested and which can change fast with the wavelength. The mean index rises by 0.0196 from 656 to 486 nm, for an Abbe number of 99.0, which doesn't count, since the crystal absorbs at or near those wavelengths.", "The mean indices, the absorption, its onsets and the efficiency are from n and k averaged over the three principal polarisations, whose permittivities are the eigenvalues of the complex tensor. The electronic permittivity is the mean of those eigenvalues in the static limit, and so needn't be the mean index squared. At 589 nm the three polarisations have indices of 2.29, 2.97 and 4.07, and coefficients 4πk/λ of 8.9, 18 and 56 per μm. Where the polarisations differ much, a real film or powder can be far from their mean, depending on its grains' size and orientation.", "Sunlight (AM1.5G) offers 17.7 mA/cm² above the band gap of 1.87 eV, of which a film 500 nm thick on a mirror, with no reflection at its front, absorbs 6.0 by direct transitions. With only the radiative loss of a perfect absorber with that gap, a film's efficiency would be 8.5%. That is as uncertain as the absorption near the edge.", "The shift exceeds the gap that it corrects, so the strength of the absorption near the edge is uncertain. Where that absorption is strong, the index is uncertain too, even at long wavelengths. In a magnet one shift for all transitions is crude, and those within an ion's own shell, which colour many such crystals, are missing. If p, d or f levels of W form a band edge, spin–orbit coupling mixes them, which can brighten a weak or forbidden transition, though not one that parity forbids.", "The remaining notes are on the crystal's structure and ground state.", "Without a U, the gap in r²SCAN of a compound with moments on an open d shell can be several times too narrow."]}, "run_times": {"this_property": ["HSE06 single point with band energies (20 atoms, 32 k-points, bands at 7 k-points, spin-polarised): 71 s on 16 vCPUs (AMD EPYC).", "r²SCAN single point with independent-particle optics (20 atoms, 168 k-points, 159 bands, k·p interpolation between the k-points, spin-polarised): 2.0 min on 16 vCPUs (AMD EPYC).", "r²SCAN single point with independent-particle optics (20 atoms, 168 k-points, 1 k-point for the optics, 36 empty bands, spin-polarised): 98 s on 16 vCPUs (AMD EPYC).", "Together these used 78 vCPU-minutes."]}}